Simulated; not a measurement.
{"formula": "Fe2NiPtN", "space_group": "P4/mmm", "property": "relaxed structure and formation energy", "method": {"name": "r²SCAN", "program": "dft", "known_error": "On magnetic metals in our tests, it missed measured formation enthalpies by 0.08 eV per atom and volumes by 2% on average. Its competing phases and elements may have used any of our builds. Put on one zero, their energies agreed within 0.13 meV per atom in nine of ten, but about one magnetic run in fifty ended in another state."}, "notes": ["A learned potential took the relaxation's first steps, and DFT finished it. No distortion of lower symmetry was looked for, except any that an order of spins or orbitals brings, so the crystal may be unstable against one.", "The values with spin–orbit coupling rest on a further run, with no atom moved and the spins started along c. All the others leave it out.", "The hull is built from a list of measured and predicted phases of these elements, in the same method. Most of those were relaxed by a learned potential and then loosely by DFT, which in a few left the potential's cell as it was.", "In our tests the cohesive energies of 22 transition metals missed by 0.4 eV per atom on average, and a compound carries its elements' errors in proportion.", "The states at the Fermi level are averaged over about 0.1 eV.", "Our list of phases has no other structure of this formula, so none was compared.", "r²SCAN can give a metal moments that are too large, or that the real one lacks, and can choose the wrong order."], "structure": {"cell": {"a": 3.857, "c": 3.787}, "sites": [["Fe", "2e", 0, 0.5, 0.5], ["Ni", "1a", 0, 0, 0], ["Pt", "1c", 0.5, 0.5, 0], ["N", "1b", 0, 0, 0.5]], "relaxed_in": "r²SCAN", "before_relaxation": {"source": "a calculated one from the Alexandria database", "space_group": "P4/mmm", "cell": {"a": 3.852, "c": 3.834}, "sites": [["Fe", "2e", 0, 0.5, 0.5], ["Ni", "1a", 0, 0, 0], ["Pt", "1c", 0.5, 0.5, 0], ["N", "1b", 0, 0, 0.5]]}}, "values": {"formation_energy_eV_per_atom": -0.219, "energy_above_hull_meV_per_atom": 7, "cohesive_energy_eV_per_atom": 5.11, "band_gap_eV": 0.0, "states_at_fermi_level_per_eV_per_atom": 0.52, "unenhanced_sommerfeld_coefficient_mJ_per_K2_per_mol_of_atoms": 1.22, "density_g_per_cm3": 11.19, "volume_Å3_per_atom": 11.27, "magnetic_order": "ferromagnetic", "kind_of_order_is_decided_in_this_method": true, "net_moment_μB_per_formula_unit": 6.65, "formation_energy_with_spin_orbit_eV_per_atom": -0.209, "band_gap_with_spin_orbit_eV": 0.0, "states_at_fermi_level_with_spin_orbit_per_eV_per_atom": 0.53, "dimensions_of_bonding": 3, "is_polar": false, "nearest_neighbours_Å": {"Ni–N": 1.89, "Fe–N": 1.93, "Fe–Pt": 2.7}, "neighbours": {"Fe": "2 N at 1.93 Å (180° apart), 4 Ni at 2.70 Å, 4 Pt at 2.70 Å and 4 Fe at 2.73 Å", "Ni": "2 N at 1.89 Å (180° apart), 8 Fe at 2.70 Å and 4 Pt at 2.73 Å", "Pt": "8 Fe at 2.70 Å and 4 Ni at 2.73 Å [cuboctahedron]", "N": "2 Ni at 1.89 Å and 4 Fe at 1.93 Å [NNi₂Fe₄ octahedron]"}, "shortest_distances_of_other_pairs_Å": {"Ni–Ni": 3.79, "Pt–Pt": 3.79}, "lowest_mixture_of_other_formulas": [{"formula": "FeN", "space_group": "F-43m", "share_of_atoms": 0.4, "formation_energy_eV_per_atom": -0.15, "structure_is_from": "the Materials Project"}, {"formula": "FeNi2Pt", "space_group": "P4/mmm", "share_of_atoms": 0.4, "formation_energy_eV_per_atom": -0.242, "structure_is_from": "Alexandria"}, {"formula": "FePt", "space_group": "P4/mmm", "share_of_atoms": 0.2, "formation_energy_eV_per_atom": -0.341, "structure_is_from": "the Materials Project"}], "energy_above_that_mixture_meV_per_atom": 7}, "notes_on_the_results": {"notes": ["The formation energy is relative to ferromagnetic bcc Fe, ferromagnetic fcc Ni, fcc Pt and N₂ molecules.", "The relaxed crystal is itself among the listed phases, one from Alexandria."]}, "run_times": {"relaxation_and_ground_state": ["The learned potential PET-OMat, first guess at the structure, which DFT may not use (5 atoms): 7 s on 4 vCPUs (AMD EPYC).", "r²SCAN single point, 16 runs: from 3 s (5 atoms, 150 k-points, spin-polarised) to 28 s (20 atoms, 160 k-points, spin-polarised, light settings) on 4 vCPUs (AMD EPYC), summing to 3.0 min.", "r²SCAN single point, 4 runs (spin-polarised): from 11 s (20 atoms, 192 k-points, light settings) to 29 s (20 atoms, 392 k-points) on 16 vCPUs (AMD EPYC), summing to 67 s.", "r²SCAN relaxation (5 atoms, 686 k-points, spin-polarised, 6 steps): 22 s on 4 vCPUs (AMD EPYC).", "r²SCAN relaxation, 3 runs (spin-polarised): from 13 s (10 atoms, 384 k-points, 5 steps) to 29 s (20 atoms, 196 k-points, 5 steps) on 16 vCPUs (AMD EPYC), summing to 60 s.", "r²SCAN single point with band energies (5 atoms, 1,458 k-points, bands at 322 k-points, spin-polarised): 12 s on 16 vCPUs (AMD EPYC).", "r²SCAN single point with density of states (5 atoms, 432 k-points, 3,456-point k-mesh for the density of states, spin-polarised): 16 s on 4 vCPUs (AMD EPYC).", "r²SCAN+SOC single point with density of states (5 atoms, 432 k-points, 3,456-point k-mesh for the density of states): 17 s on 16 vCPUs (AMD EPYC).", "Together these used 57 vCPU-minutes."]}}